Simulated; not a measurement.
{"formula": "NiPdSi2", "space_group": "Pmc2_1", "property": "optical response and colour of a metal", "method": {"name": "r²SCAN", "program": "dft", "known_error": "In our tests on 21 metals, its reflectance near 633 nm missed the measured one by 4 percentage points in the median, but by 19 to 28 in copper, TiN and AuAl₂, and in an earlier test by 38 in VN."}, "notes": ["The spectrum is that of independent particles, without local fields or spin–orbit coupling. The free electrons' damping isn't calculated, but taken as 0.1 eV. The transitions between bands are smeared by 0.1 eV, and their lifetimes, which would smooth peaks and dips, are left out.", "A reflectance is a flat surface's at normal incidence, and the colour is that of its mirror reflection in daylight. They and ε are means over polarisations. The film is free-standing and has that mean ε, and the sunlight is AM1.5G. The sphere is far smaller than the wavelength, and a value for a range is a mean over photon energy. The dip is the lowest clear local minimum from 390 to 750 nm, and its place is only rough.", "The lowest plasmon is taken as the first energy at which ε₁ rises through zero with an ε₂ under 2, or under 5 if that zero is sharp. The strongest peak of energy loss can lie far higher. Over 8 eV ε₁ often grazes zero, so the plasmon can be many eV wide, and another zero could have counted. Its energy hasn't been tested against measurement."], "structure": {"cell": {"a": 3.366, "b": 5.888, "c": 5.375}, "sites": [["Ni", "2a", 0, 0.0548, 0], ["Pd", "2b", 0.5, 0.4339, 0.0076], ["Si", "2a", 0, 0.3046, 0.3309], ["Si", "2b", 0.5, 0.1519, 0.6854]], "relaxed_in": "r²SCAN", "starting_structure": "a calculated one from the Materials Project"}, "values": {"unscreened_plasma_energy_of_free_electrons_eV": 5.13, "least_unscreened_plasma_energy_over_polarisations_eV": 4.27, "polarisation_of_plasmon_and_onset": "along c", "lowest_plasmon_eV": 20.2, "interband_onset_eV": null, "reflectance_percent": {"450 nm": 49, "550 nm": 49, "633 nm": 48, "650 nm": 47}, "permittivity_at_633_nm": {"ε1": 6.7, "ε2": 18}, "dip_in_reflectance": {"wavelength_nm": 690, "reflectance_percent": 46}, "interband_ε2": {"0.5 eV": 49, "0.75 eV": 26, "1 eV": 18, "1.25 eV": 13, "1.5 eV": 15, "2 eV": 19, "3 eV": 14, "5 eV": 11}, "colour_CIELAB": {"L*": 76, "a*": -1, "b*": -1, "C*": 1}, "sunlight_absorbed_by_an_opaque_piece_percent": 45, "daylight_through_a_10_nm_film_percent": 24, "width_of_hyperbolic_range_eV": 0.0, "absorption_of_a_small_sphere_in_water_um2_per_um3": {"400 to 700 nm": 14, "700 to 1350 nm": 7.6}, "mean_interband_ε2_from_800_to_2500_nm": 22}, "ground_state": {"method": "r²SCAN", "program": "dft", "energy_above_hull_meV_per_atom": 29, "magnetic_order": "none"}, "notes_on_the_results": {"notes": ["The free electrons' plasma energy is 5.13 eV (5.1 along a, 4.3 along b and 5.9 along c). The plasmon is given for light polarised along c, where the crystal conducts best. That polarisation's ε₁ first rises through zero at 1.44 eV, but with an ε₂ of 12 that is too damped to count as a plasmon. The lowest zero that is sharp, or has little loss, is the plasmon at 20.20 eV.", "Up to 8 eV, the mean ε₂ of the transitions between bands has a local peak of 19 at 2.4 eV. For light polarised along c, the ε₂ of the transitions between bands is already over 1 at 0.3 eV, the lowest energy that is looked at, so no onset is given. A clear window, in which it stays under 1 just above the plasmon, is looked for only where the plasmon lies under 5 eV.", "At 633 nm, depending on the polarisation, it reflects 49% along a, 50% along b and 44% along c, a contrast of 6 points.", "The absorption of a small sphere of it in water has no strong, clear peak between 0.5 and 5 eV, but rises to 45 μm² per μm³ by 5 eV. The sphere's plasmon needs ε₁ near −3.5 and a small ε₂.", "From 2.58 eV to 3.65 eV, ε₁ is negative for one polarisation and positive for another, and that is the widest of several such stretches. But to count as hyperbolic it has to be larger in size than ε₂ in both, and no such range is 0.05 eV wide. Within that stretch it comes nearest at 2.96 eV, where ε is −1.3 + 15i along a, 1.5 + 15i along b and 1.4 + 13i along c."]}, "run_times": {"this_property": ["r²SCAN single point with independent-particle optics (8 atoms, 540 k-points, 54 empty bands): 33 min on 4 vCPUs (AMD EPYC)."]}}